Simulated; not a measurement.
{"formula": "FeTe", "space_group": "P4/nmm", "property": "the elastic constants, and the bulk, shear and Young's moduli", "method": {"name": "small strains, starting from the crystal as relaxed in optB88-vdW", "program": "VASP 6.6.1", "run_in": "optB88-vdW", "as_run": ["VASP strained the relaxed crystal, in optB88-vdW."], "by_quantity": ["bulk modulus: optB88-vdW, Hill's mean"], "in_general": "The cell is strained slightly along each independent direction, its atoms are relaxed, and the elastic constants are read from the stresses, in the ground state's own method and magnetic order. The moduli are Hill's means for a dense polycrystal at 0 K. They say how a perfect crystal gives at first, and nothing of when it yields or breaks. Our DFT code, VASP or ABINIT gives the forces and stresses, and our own scripts fit the constants to them. Outside our DFT code they also relax the atoms, and they correct VASP's stress for its cutoff.", "caveats": ["The ground state's runs didn't search the filling of the open d or f shell, so a state of lower energy, perhaps with a gap, may have been missed.", "Real crystals have extra Fe between the layers, as in Fe₁.₀₅Te. It is left out here."]}, "notes": ["VASP strained the relaxed crystal, in optB88-vdW."], "structure": {"origin_choice": 2, "cell": {"a": 3.751, "c": 6.524}, "sites": [["Fe", "2a", 0.75, 0.25, 0], ["Te", "2c", 0.25, 0.25, 0.2736]], "relaxed_in": "optB88-vdW", "starting_structure": "a calculated one from the Materials Project"}, "values": {"bulk_modulus_in_GPa": 29, "shear_modulus_in_GPa": 19, "Young's_modulus_in_GPa": 48}, "notes_on_the_results": {"notes": ["Elastic constants in GPa (atoms relaxed under strains of about 2%, x along a and y in the plane of a and b, averaged over magnetic domains): C₁₁ = 70.4, C₁₂ = 26.4, C₁₃ = 14.0, C₃₃ = 33.5, C₄₄ = 14.9, C₆₆ = 33.6.", "A polycrystal, by Hill's mean: bulk modulus 29.0 GPa, shear modulus 19.4 GPa, Young's modulus 47.6 GPa, Poisson's ratio 0.23."]}, "run_times": {"this_calculation": ["The learned potential PET-OMat, finite-difference Hessian to precondition DFT's relaxation, 9 runs (8 atoms): 12 to 14 s each on 4 vCPUs (AMD EPYC), summing to 2.0 min.", "VASP, optB88-vdW relaxation in a fixed cell for the elastic constants, 9 runs (8 atoms, 1,458 k-points, spin-polarised): from 57 min (2 steps) to 4.3 h (3 steps) on 16 vCPUs, summing to 22 h.", "Together these used 344 vCPU-hours."]}}